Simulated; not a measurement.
{"formula": "CsRb2Sb2Br9", "space_group": "P-3m1", "property": "effective masses", "method": {"name": "r²SCAN+rVV10 without spin–orbit coupling or phonons, as the bare bands' conductivity masses, averaged over each edge's carriers at 300 K", "program": "The DFT code and BoltzTraP2 26.3.1", "known_error": "In our tests against HSE06 with spin–orbit coupling, r²SCAN's mean masses were 8% off for the electrons of 12 semiconductors and 13% off for the holes of nine, which were mostly too light."}, "notes": ["A carrier's mass is the harmonic mean over directions.", "The distance to the next band is the least at one k-point, among the states within 0.1 eV of the edge.", "Spin–orbit coupling on its heavy atoms can change the masses markedly.", "The remaining notes are on the crystal's structure and ground state.", "The gap of a halide in r²SCAN+rVV10 is typically 25 to 35% too narrow, by our tests.", "With spin–orbit coupling a gap in r²SCAN+rVV10 is usually too narrow, so it needn't be nearer the real one than the gap without."], "caution": "Some of these results are doubtful; see the notes after them.", "values": {"electron_mass_mₑ": 0.42, "electron_masses_by_direction_mₑ": {"in the ab plane": 0.44, "along c": 0.39}, "electron_density_of_states_mass_mₑ": 1.2, "effective_density_of_conduction_states_at_300_K_per_cm3": 3.1e+19, "conduction_bottom_at": "Γ", "distance_to_the_next_conduction_band_eV": 0.18, "hole_mass_mₑ": 0.8, "hole_masses_by_direction_mₑ": {"in the ab plane": 2.0, "along c": 0.37}, "hole_density_of_states_mass_mₑ": 1.6, "effective_density_of_valence_states_at_300_K_per_cm3": 4.9e+19, "valence_top_at": "Γ", "distance_to_the_next_valence_band_eV": 1.35}, "structure": {"cell": {"a": 7.782, "c": 9.584}, "sites": [["Cs", "1a", 0, 0, 0], ["Rb", "2d", "1/3", "2/3", 0.333], ["Sb", "2d", "1/3", "2/3", 0.8072], ["Br", "3e", 0.5, 0, 0], ["Br", "6i", 0.1673, 0.8327, 0.6568]], "relaxed_in": "r²SCAN+rVV10", "starting_structure": "a calculated one, made by putting other elements into a structure from the Materials Project or the Crystallography Open Database and relaxing it with the learned potential PET-OMat"}, "ground_state": {"method": "r²SCAN+rVV10", "program": "dft", "energy_above_hull_meV_per_atom": 9, "magnetic_order": "none"}, "notes_on_the_results": {"notes": ["With spin–orbit coupling the conduction bottom is at A, so the electrons' masses may differ from these."]}, "run_times": {"this_property": ["r²SCAN+rVV10 single point with band energies, 5 runs (14 atoms, 18 k-points): from 7 s (bands at 20 k-points) to 36 s (bands at 320 k-points) on 16 vCPUs (Intel Xeon), summing to 1.9 min.", "BoltzTraP2, band interpolation and Boltzmann transport (14 atoms, 4 bands, 359 irreducible k-points): 4 s on 4 vCPUs (AMD EPYC).", "Together these used 30 vCPU-minutes."]}}